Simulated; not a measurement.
{"title": "Selective deposition: a molecule's loss from a full layer of SiMe₃Cl [chlorotrimethylsilane] on amorphous HfO₂ with 6.7 OH per nm², by heat", "notation": "A star marks what is bound to the surface. Where an atom or a bond is called the face's, it may be the layer's.", "scope": "Only a few sorts of loss were searched, and “the by-product” is whatever leaves the layer. The molecule's going back as it came isn't among them. A step that takes a proton of the face's was tried only for a molecule with one nearby. No other isomer of what leaves was searched.", "series": [{"series": "Selective deposition: a molecule's loss from a layer of SiMe₃Cl [chlorotrimethylsilane] on each surface, by heat", "what_changes": "the surface"}, {"series": "Selective deposition: a molecule's loss from a layer of each inhibitor on amorphous HfO₂ with 6.7 OH per nm², by heat", "what_changes": "the inhibitor"}], "method": {"slab": "The slab was cut from a glass that the learned potential PET-MAD-S 1.6 quenched from the melt, and that r²SCAN+rVV10 relaxed to zero stress. Its lower part is held, and carries three split water molecules. That potential placed the water, and annealed the slab, and r²SCAN+rVV10 then chose among several forms. It carries a layer of SiC₃H₉ from SiMe₃Cl, held by Si–O bonds, in place of some of the face's H (SiMe₃Cl + H* → SiC₃H₉* + HCl), with 3 in the cell, or 2.5 per nm². Learned potentials proposed that packing, and it's full by our own criterion. For each sort of loss up to three molecules were tried, from the half that the potential finds better held (or the nearest pairs, for a disulfide), and the easiest is given. A weaker one may go sooner, and the last ones later. For this record DFT relaxed all but the 49 held atoms of the slab's 141 (Hf₂₈Si₃C₉H₃₈O₆₃), in a periodic cell of 11.05 by 10.82 Å at 92° (1.19 nm²) that is 32.5 Å high.", "dft": "Plane-wave PAW DFT, with a cutoff of 540 eV (around which the plane waves fade out), the Γ point alone, Gaussian smearing of 0.01 eV and a dipole correction. Each gas is one molecule in a box, at the same cutoff. Structures were converged on r²SCAN+rVV10's own forces, to 0.03 eV/Å unless a doubt says otherwise, by our optimiser, in which a learned potential only chooses the next point. Each energy is then a single point with a search for lower electronic states, magnetic ones included. The values in HSE06-D3(BJ), optB88-vdW, rev-vdW-DF2 and ωB97M-V are such single points on r²SCAN+rVV10's structures, and not those methods' own minima or saddles.", "search_for_reactions": "The sorts of reaction were chosen by rule, from the molecule's groups and the face's sites. Each was searched with the potential PET-MAD (PET-MAD-S 1.6, learned from r²SCAN without spin), with D3(BJ) added, from many conformers at a few sites of each kind, by climbing from half-made bonds and by driving them. DFT followed the likeliest paths of the likeliest sorts, going by their tops and by how firmly their products are held. A product is its own path's, and a lower one may lie at another site. A saddle has a negative curvature in DFT, and was followed down on both sides. No barrier was searched for between the layer and a path's own start. A lower path, or another reaction altogether, may exist.", "warnings": "The optimiser's points go through the program's interface for dynamics, which can warn of a trajectory's energy whenever the search jumps to an unrelated structure. A real change of electronic state at a given structure shows against its single point, and is then listed as a doubt.", "states": "All of these are r²SCAN+rVV10's, unless a key names another method. An atom's number is its place in the cell, and a bonded neighbour is any atom within about 1.3 times the sum of the covalent radii, which at a saddle can be a mere contact. Energies count from the surface before the step, with any arriving gas far away. An imaginary wavenumber is from DFT's curvature along a direction that the optimiser's model gave, so its size is a lower limit. A slab's gap and edges are those of the whole thin slab at its k-points, surface states and underside included, so they aren't the material's own. Where a molecule has no bound empty level, its LUMO is a state of its box. The dipole is the whole cell's, and is positive where its positive end is on top. Lists of vibrations hold the other atoms still, and so can give a smaller imaginary one. Positions are those of the molecule and the atoms that hold it, with the vacuum along +z."}, "known_errors": ["This method's transition states missed our check against measurements: r²SCAN+rVV10 put 18 of 19, mostly of small molecules on silicon and metals, lower against the gas than experiments do, and was off by 0.38 eV on average (76% of their mean size, or 3.7 decades in a rate at 250 °C), and rev-vdW-DF2 by 0.30 eV (59%). A second check judged r²SCAN+rVV10's mean errors by pass marks that we fixed beforehand. Its measurements are mostly of small molecules, and its desorptions mostly of weakly bound ones, near 200 K. The 55 free-energy barriers to desorption from metals were 22% off, mostly too high, which passes, but is no better than guessing one value for all (rev-vdW-DF2 was 30% off, mostly too low, and misses). Without Au and Ag r²SCAN+rVV10's error is 32%, which would miss. The 31 on bare oxides and graphite were 18% off, which passes (rev-vdW-DF2 was 29% off, and misses). The 20 prefactors of desorption were 1.5 decades off, mostly too high, which only just passes, but is no better than guessing one value for all. The 16 free-energy barriers to a first reaction on metals were 26% off, mostly too low, which misses (rev-vdW-DF2 was 26% off, mostly too low, and misses). The 14 free-energy barriers to a layer's decomposition on metals were 51% off, mostly too high, which misses, and is no better than guessing one value for all (rev-vdW-DF2 was 50% off, and misses). The worst was four times too high, in a perfect layer that left its fragments no free site, and 3 more layers gave no value. The 10 chances that a precursor reacts at a collision were 4.2 decades off, too high in 8, which misses, and is no better than guessing one value for all (rev-vdW-DF2 was 4.0 decades off, too high in 8, and misses). About half of those references are our estimates from the dose that saturates a face, whereas the calculation is for its best site. The 12 chances that H₂ or CH₄ reacts at a collision with a metal were 1.6 decades off, too high in 12, which passes (rev-vdW-DF2 was 1.0 decades off, too high in 10, and passes). The 43 full layers' densities were 27% off, which misses. On metals the outcome was right for 42 of 43 molecules that react on heating, and 18 of 27 that leave whole, which misses. Another 5 of its slowest cases hadn't ended. No rate was checked for a precursor of Mo, Ru or Hf, on a native oxide, or for any precursor on a layer.", "Outside the rates, energies are electronic ones, extrapolated to no smearing, with no zero-point, thermal or entropy terms and no spin–orbit coupling. They hold for this slab and coverage, and the slab's size wasn't varied for this case.", "The layer is one small, perfect patch, and its neighbours' rearranging adds noise to every energy. A molecule beside a gap, a step or an earlier loss may go much sooner. One that has made further bonds to the face or to its neighbours, which this layer leaves out, may go much later.", "These are calculated steps on ideal slabs, and no forecast of whether or where a film grows, even where the methods agree. A rule that we built on such steps called 22 of 50 published cases of selective deposition rightly (44%), where always saying “no selectivity” gets 25."], "doubts": ["This is one patch of 1.2 nm² of one glass, whose sites differ from each other and from other patches'."], "reactions": [{"sort": "leaving with a proton of the face's", "equation": "C₃H₉OSi* + H* → C₃H₁₀OSi", "reacting_bonds": {"where_the_path's_search_began": "with the proton of an OH bonded to two Hf, for the first molecule that was tried", "bonds_to_form": ["H98–O102"], "bonds_to_break": ["O72–H98"], "bonds_free_to_break_or_stay": ["O102–Hf55"]}, "outcome": "One saddle was found on the path.", "values": [{"quantity": "energy of the highest saddle, from the surface before it", "eV": {"r²SCAN+rVV10": 0.8, "HSE06-D3(BJ)": 0.8, "optB88-vdW": 0.74, "rev-vdW-DF2": 0.73, "ωB97M-V": 0.88}, "agreement": "The slab's 5 methods with dispersion agree on the sign, and span 0.15 eV, or 19% of r²SCAN+rVV10's value."}, {"quantity": "reaction energy with all the products on the surface, from the surface before it", "eV": {"r²SCAN+rVV10": 0.79, "HSE06-D3(BJ)": 0.78, "optB88-vdW": 0.72, "rev-vdW-DF2": 0.72, "ωB97M-V": 0.82}, "agreement": "The slab's 5 methods with dispersion agree on the sign, and span 0.10 eV, or 13% of r²SCAN+rVV10's value."}, {"quantity": "reaction energy with the by-product in the gas, from the surface before it", "eV": {"r²SCAN+rVV10": 2.28, "HSE06-D3(BJ)": 2.31, "optB88-vdW": 2.25, "rev-vdW-DF2": 2.01, "ωB97M-V": 2.36}, "agreement": "The slab's 5 methods with dispersion agree on the sign, and span 0.35 eV, or 15% of r²SCAN+rVV10's value."}, {"quantity": "desorption energy of the by-product, which includes the surface's relaxation afterwards, with no barrier searched for", "eV": {"r²SCAN+rVV10": 1.49, "HSE06-D3(BJ)": 1.53, "optB88-vdW": 1.53, "rev-vdW-DF2": 1.3, "ωB97M-V": 1.54}, "agreement": "The slab's 5 methods with dispersion agree on the sign, and span 0.24 eV, or 16% of r²SCAN+rVV10's value."}], "states": [{"state": "the path's start", "is": "a minimum", "energy_eV": 0.24, "lengths_Å": {"H98–O102": 2.63, "O72–H98": 0.96, "O102–Hf55": 1.96}}, {"state": "the saddle", "is": "a saddle", "energy_eV": 0.8, "lengths_Å": {"H98–O102": 1.11, "O72–H98": 1.35, "O102–Hf55": 2.19}, "angles_deg": {"O72–H98–O102": 144, "Hf55–O102–H98": 76}, "imaginary_wavenumber_per_cm": 367, "bonded_neighbours_Å": {"Hf55": "O70 2.02, O81 2.05, O72 2.14, O102 2.19, O94 2.19, O97 2.20, O51 2.30, H98 2.20", "O72": "Hf74 1.99, Hf55 2.14", "H98": "O102 1.11, Hf55 2.20", "O102": "H98 1.11, Si116 1.67, Hf55 2.19"}, "bader_charges_e": {"Hf55": 2.73, "O72": -1.33, "H98": 0.64, "O102": -1.51}, "gap_eV": {"r²SCAN+rVV10": 4.33, "HSE06-D3(BJ)": 5.38}, "dipole_e_Å": 0.6, "other_bonds_since_the_reactants": "O51–Hf55 formed"}, {"state": "the path's end", "is": "a minimum", "energy_eV": 0.79, "lengths_Å": {"H98–O102": 1.02, "O72–H98": 1.6, "O102–Hf55": 2.24}, "bonded_neighbours_Å": {"Hf55": "O70 2.02, O81 2.05, O72 2.09, O94 2.20, O97 2.20, O102 2.24, O51 2.33, H98 2.30", "O72": "Hf74 1.98, Hf55 2.09", "H98": "O102 1.02, Hf55 2.30", "O102": "H98 1.02, Si116 1.68, Hf55 2.24"}, "bader_charges_e": {"Hf55": 2.73, "O72": -1.32, "H98": 0.65, "O102": -1.49}, "gap_eV": {"r²SCAN+rVV10": 4.34, "HSE06-D3(BJ)": 5.29}, "dipole_e_Å": 0.71, "other_bonds_since_the_reactants": "O51–Hf55 formed"}, {"state": "the surface after the step", "is": "a minimum", "bonded_neighbours_Å": {"Hf55": "O72 2.00, O70 2.01, O81 2.07, O97 2.18, O51 2.18, O94 2.20", "O72": "Hf74 1.98, Hf55 2.00"}, "bader_charges_e": {"Hf55": 2.68, "O72": -1.3}, "gap_eV": {"r²SCAN+rVV10": 4.28, "HSE06-D3(BJ)": 5.36}, "band_edges_from_the_vacuum_eV": {"r²SCAN+rVV10": {"highest_filled": -5.69, "lowest_empty": -1.4}, "HSE06-D3(BJ)": {"highest_filled": -6.37, "lowest_empty": -1.02}}, "dipole_e_Å": 0.47, "other_bonds_since_the_reactants": "O51–Hf55 formed"}, {"state": "the leaving gas", "is": "a molecule of SiC₃H₁₀O", "lengths_Å": {"H98–O102": 0.96}, "bonded_neighbours_Å": {"H98": "O102 0.96", "O102": "H98 0.96, Si116 1.66"}, "bader_charges_e": {"H98": 0.58, "O102": -1.43}, "homo_lumo_gap_eV": {"r²SCAN+rVV10": 6.59, "HSE06-D3(BJ)": 6.97}}], "vibrations_at_its_top": {"method": "r²SCAN+rVV10, harmonic, with imaginary wavenumbers written as negative", "moving_atoms": "C3H10O2Si", "zero_point_energy_less_the_reactants_eV": -0.09, "wavenumbers_per_cm": [3116, 3112, 3097, 3095, 3088, 3084, 3018, 3014, 3000, 1894, 1472, 1461, 1452, 1448, 1445, 1436, 1272, 1259, 1251, 1066, 998, 905, 859, 855, 766, 757, 738, 694, 685, 664, 620, 492, 399, 367, 288, 245, 230, 221, 203, 190, 172, 163, 147, 113, 81, 63, 44, -326]}, "positions_Å": {"the saddle": "Hf55 4.18 4.57 16.68; O72 5.05 2.80 17.52; Hf74 4.93 1.41 16.09; H98 5.24 3.77 18.44; O102 5.04 4.83 18.67; Si116 5.82 5.68 19.88; C117 5.59 4.77 21.49; H118 6.16 5.25 22.28; H119 4.54 4.73 21.80; H120 5.94 3.73 21.41; C121 5.03 7.36 19.92; H122 5.50 8.01 20.66; H123 5.13 7.83 18.94; H124 3.97 7.29 20.19; C125 7.64 5.76 19.50; H126 7.83 6.33 18.59; H127 8.19 6.24 20.32; H128 8.06 4.76 19.38", "the surface after the step": "O51 3.92 2.86 15.09; Hf55 4.23 4.47 16.53; O70 5.93 5.29 15.83; O72 5.05 2.89 17.44; Hf74 4.96 1.40 16.13; O81 3.19 5.14 14.87; O94 3.32 6.38 17.12; O97 2.36 3.54 17.15"}}], "rates": {"about": "Rates are by transition-state theory, from each named method's energies on r²SCAN+rVV10's structures, with a value for each temperature. The spread is the range of the methods' logarithms. rev-vdW-DF2 and optB88-vdW are close kin, so their agreement shows little. Gases are ideal, with their translation, rigid rotation, symmetry number and spin. Calculated vibrations are r²SCAN+rVV10's harmonic ones, of the whole molecule and of the surface's light atoms that it engages. A small imaginary one counts as real, and any under 50 cm⁻¹ is raised to that. Every site is taken to cover 0.2 nm², to match the calculated one, to ignore its neighbours and to trap each molecule that strikes it while it's empty. Desorption follows from that by detailed balance. “At once” marks a constant over kT/h, about 10¹³ s⁻¹, where this theory fails and no spread is given. A reaction's rate is how fast an unreacted site is converted for good, if that were its only reaction. A layer's group that leaves as a molecule counts as lost only once it's in the gas. Tunnelling, other conformers and a weakly bound molecule's free gliding are left out, so the spread isn't the whole error. These are single steps on an ideal face, and not rates of growth.", "celsius": [150, 250, 350, 450], "reactions": [{"equation": "C₃H₉OSi* + H* → C₃H₁₀OSi", "vibrations": "calculated", "over_its_transition_state": {"log10_prefactor_per_second_at_250_C": 12.4, "arrhenius_activation_energy_eV_at_250_C": {"r²SCAN+rVV10": 0.71, "rev-vdW-DF2": 0.64, "optB88-vdW": 0.65, "HSE06-D3(BJ)": 0.7, "ωB97M-V": 0.78}, "log10_rate_constant_per_second": {"r²SCAN+rVV10": [4.0, 5.6, 6.7, 7.5], "rev-vdW-DF2": [4.8, 6.3, 7.3, 8.0], "optB88-vdW": [4.7, 6.1, 7.1, 7.9], "HSE06-D3(BJ)": [4.0, 5.6, 6.7, 7.5], "ωB97M-V": [3.1, 4.9, 6.1, 6.9], "spread": [1.7, 1.4, 1.2, 1.1]}}, "log10_reverse_rate_constant_per_second": {"r²SCAN+rVV10": ["at once", "at once", "at once", 13.1], "rev-vdW-DF2": ["at once", "at once", "at once", 13.2], "optB88-vdW": ["at once", "at once", "at once", 13.1], "HSE06-D3(BJ)": ["at once", "at once", "at once", 13.1], "ωB97M-V": [12.9, 12.9, 12.9, 12.9], "spread": [null, null, null, 0.3]}, "desorption_of_its_by_product": {"log10_prefactor_per_second_at_250_C": 18.4, "arrhenius_activation_energy_eV_at_250_C": {"r²SCAN+rVV10": 1.41, "rev-vdW-DF2": 1.22, "optB88-vdW": 1.44, "HSE06-D3(BJ)": 1.45, "ωB97M-V": 1.45}, "log10_rate_constant_per_second": {"r²SCAN+rVV10": [1.6, 4.9, 7.0, 8.6], "rev-vdW-DF2": [3.9, 6.7, 8.6, 9.9], "optB88-vdW": [1.2, 4.5, 6.7, 8.3], "HSE06-D3(BJ)": [1.1, 4.4, 6.7, 8.3], "ωB97M-V": [1.1, 4.4, 6.6, 8.2], "spread": [2.8, 2.3, 2.0, 1.7]}}, "log10_rate_per_site_per_second": {"r²SCAN+rVV10": [-7.8, -2.8, 0.5, 2.9], "rev-vdW-DF2": [-4.7, -0.3, 2.6, 4.7], "optB88-vdW": [-7.5, -2.6, 0.7, 3.1], "HSE06-D3(BJ)": [-8.2, -3.1, 0.2, 2.7], "ωB97M-V": [-8.8, -3.6, -0.2, 2.3], "spread": [4.1, 3.3, 2.8, 2.4]}}]}, "run_times": ["r²SCAN+rVV10 relaxation, with the learned potential PET-MAD choosing the steps, 2 runs (126 to 141 atoms): 98 to 125 s each on 16 vCPUs (AMD EPYC).", "r²SCAN+rVV10 single point, with a search for lower electronic states, 6 runs (126 to 141 atoms): 156 to 244 s each on 16 vCPUs (AMD EPYC).", "search for the step's paths with the learned potential PET-MAD and D3(BJ) (141 atoms): 2,146 s on 32 vCPUs (AMD EPYC).", "r²SCAN+rVV10 search for saddles and their ends in the DFT code, with the learned potential PET-MAD choosing the steps (141 atoms): 840 s on 16 vCPUs (AMD EPYC).", "r²SCAN+rVV10 relaxation of a molecule in the DFT code, with the learned potential PET-MAD choosing the steps (15 atoms): 48 s on 8 vCPUs (Intel Xeon).", "r²SCAN+rVV10 single point of a molecule in the DFT code, with a search for lower electronic states (15 atoms): 59 s on 8 vCPUs (AMD EPYC).", "rev-vdW-DF2 single point of a molecule in the DFT code, with a search for lower electronic states (15 atoms): 33 s on 8 vCPUs (AMD EPYC).", "optB88-vdW single point of a molecule in the DFT code, with a search for lower electronic states (15 atoms): 59 s on 8 vCPUs (Intel Xeon).", "HSE06-D3(BJ) single point of a molecule in the DFT code, with a search for lower electronic states (15 atoms): 44 s on 8 vCPUs (AMD EPYC).", "ωB97M-V single point of a molecule in the DFT code, with a search for lower electronic states (15 atoms): 111 s on 8 vCPUs (AMD EPYC).", "rev-vdW-DF2 single point, with a search for lower electronic states (141 atoms): 137 s on 16 vCPUs (Intel Xeon).", "optB88-vdW single point, with a search for lower electronic states (141 atoms): 97 s on 16 vCPUs (AMD EPYC).", "HSE06-D3(BJ) single point, with a search for lower electronic states (141 atoms): 25 s on one H200.", "ωB97M-V single point, with a search for lower electronic states (141 atoms): 54 s on one H200.", "rev-vdW-DF2 single points on 3 structures in the DFT code, with a search for lower electronic states (141 atoms): 309 s on 16 vCPUs (AMD EPYC).", "optB88-vdW single points on 3 structures in the DFT code, with a search for lower electronic states (141 atoms): 253 s on 16 vCPUs (AMD EPYC).", "HSE06-D3(BJ) single points on 3 structures in the DFT code, with a search for lower electronic states (141 atoms): 84 s on one H200.", "ωB97M-V single points on 3 structures in the DFT code, with a search for lower electronic states (141 atoms): 143 s on one H200.", "r²SCAN+rVV10 force constants by finite differences in the DFT code, 7 runs (126 to 141 atoms): 150 to 1,144 s each on 16 vCPUs (AMD EPYC).", "r²SCAN+rVV10 force constants by finite differences in the DFT code (15 atoms): 661 s on 8 vCPUs (AMD EPYC)."]}